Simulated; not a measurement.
{"formula": "Au2Zn2Sb", "space_group": "I4/mmm", "property": "Mössbauer parameters", "of": {"nucleus": "197Au"}, "method": {"name": "r²SCAN", "program": "dft", "known_error": "Those of linear gold(I) were 11 to 38% too small, and those of square-planar gold(III) up to 1.9 mm/s off, most of all where the measured one is near zero."}, "notes": ["Spin–orbit coupling is left out, which can move the gradients at and beside Au and Sb. In our tests it moved some heavy elements' by next to nothing, and Bi's in Bi₂Se₃ by over half.", "The line was fitted to shifts from −1.47 to +2.45 mm/s, so one outside that range may be further off."], "structure": {"cell": {"a": 3.822, "c": 12.862}, "sites": [["Au", "4e", 0, 0, 0.3895], ["Zn", "4d", 0, 0.5, 0.25], ["Sb", "2a", 0, 0, 0]], "relaxed_in": "r²SCAN", "starting_structure": "a calculated one from the Alexandria database"}, "values": {"sites": {"Au": {"isomer_shift_mm_per_s": null, "quadrupole_splitting_mm_per_s": -2.13, "Vzz_1e21_V_per_m2": -20.1, "asymmetry": 0, "Vzz_axis": "along c (towards a neighbouring Au)"}}}, "ground_state": {"method": "r²SCAN", "program": "dft", "energy_above_hull_meV_per_atom": 104, "magnetic_order": "none"}, "notes_on_the_results": {"notes": ["The parameters are for atoms at rest. Velocities are for the γ ray of 77.3 keV. The splitting has the sign of eQVzz, for the ground level's tabulated quadrupole moment Q of +547 mb (Stone, IAEA, INDC(NDS)-0833, 2021).", "At Au the isomer shift comes out as +3.25 mm/s.", "By Löwdin's projections in the DFT code, Au's d orbitals hold 9.71 electrons, and dxy + dx²−y² − (dxz + dyz)/2 − dz² is +0.02, with z along the axis of Vzz. These counts move charge from anions to cations, so they compare only between sites with like neighbours, and to about 0.03 electron. A positive imbalance makes Vzz more positive, but uneven p orbitals, which aren't counted, often outweigh it.", "The isomer shift is against a source in Pt, from the density at the nucleus by a straight line that is fitted to the measured shifts of 12 sites. It misses those by nearly a fifth of their range, so the shift isn't given as a value."]}, "run_times": {"this_property": ["r²SCAN single point with electric field gradients (5 atoms, 3,969 k-points): 37 s on 4 vCPUs (Intel Xeon).", "r²SCAN single point with electric field gradients on a coarser k-mesh as a check (5 atoms, 1,944 k-points): 12 s on 4 vCPUs (Intel Xeon).", "r²SCAN single point (5 atoms, 972 k-points): 14 s on 4 vCPUs (AMD EPYC).", "Together these used 4.2 vCPU-minutes."]}}